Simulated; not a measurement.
{"formula": "TlHgIBr2", "space_group": "P2_1/m", "property": "orbital make-up of the electronic states", "method": {"name": "r²SCAN+rVV10, with Löwdin's projections of the states", "program": "our DFT code", "known_error": "In our tests on 61 crystals, our DFT code and VASP agreed within 0.05 eV on a centre and 1 point on a share nine times in ten, but another choice of orbitals often changes a share by 10 to 60% of itself, and typically moves a centre by 0.1 eV, or by 0.3 for an early metal's d and 0.7 for a metal's p."}, "notes": ["Our DFT code projects the states on free atoms' orbitals, made orthogonal by Löwdin's method, and our own script averages over energy, so counts and shares are approximate.", "A shell's centre is the mean energy of the middle 80% of its filled states, over all its element's atoms, and its marks are the means around their 10% and 90% points. Its count includes its share of the bonds, so a formally empty shell has one too.", "Energies are from the valence-band top, and states are counted down to −17 eV. A shell may have gaps between its marks, so its centre is a mean and needn't be a level. Weight in a distant band can pull a mark far out, and the centre too.", "The shares of the highest filled and the lowest empty state are means over any states that are degenerate with them. Those within 0.3 eV can differ, since a flatter band nearby can outweigh that state.", "These states are calculated without spin–orbit coupling, which would split Br 4p, Hg 5d, I 5p and Tl 6p.", "The remaining notes are on the crystal's structure and ground state.", "Without spin–orbit coupling, the gap in r²SCAN+rVV10 of a halide of Tl or Pb is typically about 10% too narrow.", "With spin–orbit coupling a gap in r²SCAN+rVV10 is usually too narrow, so it needn't be nearer the real one than the gap without."], "caution": "Some of these results are doubtful; see the notes after them.", "values": {"filled_shells": {"Tl 6s": {"electrons_per_atom": 2.0, "centre_eV": -3.66, "lower_mark_eV": -4.8, "upper_mark_eV": -0.5}, "Tl 6p": {"electrons_per_atom": 0.9, "centre_eV": null, "lower_mark_eV": null, "upper_mark_eV": -0.9}, "Hg 5d": {"electrons_per_atom": 10.0, "centre_eV": -5.91, "lower_mark_eV": -6.3, "upper_mark_eV": -4.8}, "I 5p": {"electrons_per_atom": 5.3, "centre_eV": -1.36, "lower_mark_eV": -3.8, "upper_mark_eV": -0.4}, "Br 4p": {"electrons_per_atom": 5.5, "centre_eV": -1.65, "lower_mark_eV": -4.2, "upper_mark_eV": -0.5}}, "shares_within_0.3_eV_of_the_valence_band_top_percent": {"I 5p": 42, "Br 4p": 37, "Tl 6s": 16, "Hg 5d": 3, "Tl 6p": 1, "the rest": 1}, "shares_within_0.3_eV_of_the_conduction_band_bottom_percent": {"Br 4p": 19, "I 5p": 18, "Tl 6p": 9, "Hg 5d": 1, "Tl 6s": 1, "the rest": 52}, "shares_of_the_highest_filled_state_percent": {"I 5p": 57, "Tl 6s": 20, "Br 4p": 20, "Hg 5d": 2, "Tl 6p": 1}, "shares_of_the_lowest_empty_state_percent": {"Br 4p": 19, "I 5p": 18, "Tl 6p": 5, "Tl 6s": 3, "Hg 5d": 2, "the rest": 54}}, "structure": {"cell": {"a": 8.242, "b": 6.081, "c": 7.156, "beta": 80.49}, "sites": [["Tl", "2e", 0.3779, 0.25, 0.2021], ["Hg", "2e", 0.0457, 0.25, 0.7027], ["I", "2e", 0.3722, 0.25, 0.7002], ["Br", "2e", 0.7577, 0.25, 0.9048], ["Br", "2e", 0.9836, 0.25, 0.333]], "relaxed_in": "r²SCAN+rVV10", "starting_structure": "a calculated one from the Alexandria database"}, "ground_state": {"method": "r²SCAN+rVV10", "program": "our DFT code", "energy_above_hull_meV_per_atom": 35, "magnetic_order": "none"}, "notes_on_the_results": {"notes": ["Part of Tl 6p lies far down, among the s bands, which pull its lower mark down to −13.5 eV, and can pull its centre too, which comes out at −3.89 eV, so neither is given as a value.", "The rest of the states lies in shells that aren't named, such as most elements' outer s, or in no orbital, as between the atoms. At the conduction-band bottom it is so large that the named shells are a poor description. Most metals' empty p shells aren't projected on, so their neighbours' counts and shares take in part of that weight.", "The remaining notes are on the crystal's structure and ground state.", "The crystal's relaxation moved far from the starting structure.", "The crystal's strongest bonds, judged by their lengths, formed layers before its relaxation, and now form a three-dimensional network."]}, "run_times": {"this_property": ["Our DFT code, r²SCAN+rVV10 single point with density of states (10 atoms, 48 k-points, 504-point k-mesh for the density of states): 19 s on 16 vCPUs (AMD EPYC)."]}}